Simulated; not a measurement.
{"formula": "Y2Cu2O2SeS", "space_group": "P4mm", "property": "piezoelectric response", "method": {"name": "r²SCAN, from the Berry phases and stresses of strained cells, the Born charges and the vibrations at Γ, at 0 K", "program": "dft", "known_error": "In our tests of r²SCAN on three crystals like wurtzite, d₃₃ was 2 to 20% from the measured one, and a soft crystal's coefficients, or those whose electrons' and atoms' parts largely cancel, can be much further off."}, "notes": ["The coefficients are the independent ones of one domain, in Voigt's notation, with x along a and y in the plane of a and b. e is for a held strain, and d for a free crystal. Both change sign in the inverted crystal.", "The remaining notes are on the crystal's structure and ground state.", "r²SCAN puts Cu's and Ag's filled d levels too high, so such a compound's gap is typically 0.6 to 1.1 eV too narrow, and can close."], "caution": "Some of these results are doubtful; see the notes after them.", "structure": {"cell": {"a": 3.842, "c": 8.544}, "sites": [["Y", "1a", 0, 0, 0], ["Y", "1b", 0.5, 0.5, 0.2635], ["Cu", "2c", 0.5, 0, 0.6544], ["O", "2c", 0.5, 0, 0.1316], ["Se", "1a", 0, 0, 0.46], ["S", "1b", 0.5, 0.5, 0.8146]], "relaxed_in": "r²SCAN", "starting_structure": "a calculated one from the Open Quantum Materials Database"}, "values": {"largest_longitudinal_e_C_per_m2": 0.39, "largest_longitudinal_d_pC_per_N": 5.8, "largest_shear_d_pC_per_N": 14.1, "size_of_hydrostatic_d_pC_per_N": 1.8, "largest_longitudinal_g_mV_m_per_N": 33.4, "largest_thickness_coupling_k2_percent": 0.7, "largest_shear_thickness_coupling_k2_percent": 2.5, "largest_clamped_film_e31f_C_per_m2": 0.4, "largest_harvesting_figure_GPa": 0.9, "e_C_per_m2": {"e15": 0.38, "e31": 0.13, "e33": 0.21}, "d_pC_per_N": {"d15": 14.1, "d31": 0.2, "d33": 1.5}, "elastic_constants_GPa": {"C11": 199, "C12": 51.9, "C13": 60.8, "C33": 124, "C44": 26.9, "C66": 50.6}}, "ground_state": {"method": "r²SCAN", "program": "dft", "energy_above_hull_meV_per_atom": 42, "magnetic_order": "none"}, "notes_on_the_results": {"notes": ["The longitudinal e is largest in size along any direction 49° from c, at +0.39 C/m². Of that, +0.07 comes from the electrons with the atoms held, and +0.32 from the atoms' shifts, to which the vibration at 209 cm⁻¹ (71% S and 22% Cu, by kinetic energy) gives +0.22.", "A plate's most nearly longitudinal thickness vibration has a coupling k² of up to 0.7%, with the plate's normal along (x, y, z) = (0.45, 0.45, 0.77). Along it, the static permittivity with the cell held is 17.6, and the stiffness against stretching is 128 GPa. A shear thickness vibration's k² is up to 2.5%, with the normal along any direction normal to c. Its motion is along (x, y, z) = (0.00, 0.00, 1.00) if the normal lies along x, with an e of 0.38 C/m² in size and a stiffness at zero field of 26.9 GPa. The static permittivity along that normal is 23.1.", "In a film that its substrate holds in the plane, the transverse coefficient e₃₁,f, which is the charge on its faces for a stretch in the plane, is up to 0.40 C/m² in size, with the film's normal along any direction 57° from c. With that normal, e₃₁,f is −0.40 C/m² for a stretch along (x, y, z) = (−0.54, 0.00, 0.84) if the normal lies between x and z, against −0.12 for one across that. Of the −0.40, −0.02 comes from the electrons with the atoms held, and −0.38 from the atoms' shifts, to which the vibration at 209 cm⁻¹ (71% S and 22% Cu, by kinetic energy) gives −0.36. The harvesting figure e₃₁,f²/ε is up to 0.90 GPa, with the normal along any direction 54° from c, where the film's relative permittivity is 20.1.", "In size, the largest longitudinal d is 5.8 pC/N, along any direction 52° from c. The largest voltage coefficient g of a plate with electrodes on its faces, which is d over the free crystal's permittivity, both along its normal, is 33.4 mV m/N, along any direction 46° from c. The largest shear coefficient of any cut is 14.1 pC/N in size, with the field along any direction normal to c, and the shear in a plane that contains the field. The hydrostatic coefficient, which is the polarisation that an equal pressure on all sides gives, is 1.8 pC/N in size. For a field along the polar axis, in whichever sense gives the larger result, the least of the three principal strain coefficients is 0.2 pC/N. That is no further from zero than its error of 0.8 pC/N, so its sign isn't settled."]}, "run_times": {"this_property": ["r²SCAN DFPT Γ-point phonons, permittivity and Born charges with their ground state (8 atoms, 128 k-points, further k-points of its own for the field's response): 32 s on 16 vCPUs (AMD EPYC).", "r²SCAN single point with Berry-phase polarisation, 5 runs (8 atoms, 324 k-points): 18 to 32 s each on 4 vCPUs (AMD EPYC), summing to 1.8 min.", "Together these used 16 vCPU-minutes."]}}